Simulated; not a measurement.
{"formula": "CaZn2(AsO4)2·4H2O", "space_group": "Pc", "property": "band gap", "method": {"name": "HSE06, without phonons or spin–orbit coupling, but for the values that name the coupling", "program": "dft", "known_error": "In our tests on crystals other than halides to which it gave 4 to 6 eV, HSE06 missed 14 measured band gaps by 0.4 eV on average, nearly always too narrow, and 28 edges of absorption by as much, either way."}, "notes": ["Coordinates of k are in the reciprocal axes of the conventional cell."], "values": {"band_gap_eV": 5.32, "gap_type": "indirect", "valence_top_at": "zone-boundary point k = (0, 0.5, 0)", "conduction_bottom_at": "Γ", "least_direct_gap_eV": 5.36, "least_direct_gap_at": "Γ", "band_gap_with_spin_orbit_eV": 5.32}, "structure": {"cell": {"a": 9.365, "b": 5.315, "c": 10.909, "beta": 92.15}, "sites": [["Ca", "2a", 0.0044, 0.2321, 0.0024], ["Zn", "2a", 0.4931, 0.0442, 0.8933], ["Zn", "2a", 0.4977, 0.4506, 0.5943], ["H", "2a", 0.0453, 0.4344, 0.7249], ["H", "2a", 0.0418, 0.2366, 0.3568], ["H", "2a", 0.1999, 0.1529, 0.6188], ["H", "2a", 0.2515, 0.0843, 0.182], ["H", "2a", 0.7469, 0.3671, 0.8484], ["H", "2a", 0.8232, 0.3775, 0.3848], ["H", "2a", 0.9334, 0.2962, 0.6371], ["H", "2a", 0.9421, 0.0648, 0.2714], ["As", "2a", 0.3099, 0.4752, 0.3335], ["As", "2a", 0.6786, 0.0296, 0.1551], ["O", "2a", 0.1391, 0.4787, 0.8693], ["O", "2a", 0.1915, 0.0288, 0.1117], ["O", "2a", 0.3364, 0.3911, 0.6966], ["O", "2a", 0.3403, 0.1626, 0.3274], ["O", "2a", 0.4246, 0.3864, 0.94], ["O", "2a", 0.572, 0.1163, 0.5433], ["O", "2a", 0.6368, 0.333, 0.1699], ["O", "2a", 0.6432, 0.1296, 0.7844], ["O", "2a", 0.8122, 0.4486, 0.9087], ["O", "2a", 0.8521, 0.0047, 0.6263], ["O", "2a", 0.9729, 0.0968, 0.3571], ["O", "2a", 1.0001, 0.439, 0.6425]], "relaxed_in": "r²SCAN", "starting_structure": "a measured one from the Crystallography Open Database"}, "ground_state": {"method": "r²SCAN", "program": "dft", "energy_above_hull_meV_per_atom": 11, "band_gap_eV": 3.98, "magnetic_order": "none"}, "notes_on_the_results": {"notes": ["Spin–orbit coupling doesn't change the gap in r²SCAN on this structure, and so is taken not to change HSE06's."]}, "run_times": {"this_property": ["HSE06 single point with band energies (50 atoms, 12 k-points, bands at 6 k-points): 45 s on 16 vCPUs (AMD EPYC).", "r²SCAN+SOC single point with band energies (50 atoms, 24 k-points, with a search for the band edges over many further k-points): 3.4 min on 16 vCPUs (AMD EPYC).", "Together these used 66 vCPU-minutes.", "Of these, the runs added for a study of the band edges with spin–orbit coupling (methods run: r²SCAN+SOC) used 54 vCPU-minutes.", "A calculation may also rest on runs that weren't added for it."]}}